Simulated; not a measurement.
{"formula": "Sc2CuAl3", "space_group": "Pmm2", "property": "electric field gradients and quadrupole couplings", "method": {"name": "r²SCAN", "program": "dft", "known_error": "In our tests on 74 crystals, 83 quadrupole couplings of various elements lay typically 10% from the measured ones, and within 25% four times in five, though small ones can be far off."}, "notes": ["The gradients are for atoms at rest. Vzz is the tensor's principal value of largest size. A coupling is the size of eQVzz/h, for the isotope's tabulated quadrupole moment Q (Stone, IAEA, INDC(NDS)-0833, 2021). A site's number counts its element's sites in the structure's order."], "caution": "The crystal's structure or ground state is in some doubt; see the notes after the results.", "values": {"sites": {"Sc1": {"Vzz_1e21_V_per_m2": -3.05, "asymmetry": 0.12, "isotope": "45Sc", "quadrupole_coupling_size_MHz": 16.2, "highest_NQR_line_MHz": 3.47}, "Sc2": {"Vzz_1e21_V_per_m2": -3.27, "asymmetry": 0.1, "isotope": "45Sc", "quadrupole_coupling_size_MHz": 17.4, "highest_NQR_line_MHz": 3.72}, "Cu": {"Vzz_1e21_V_per_m2": 4.39, "asymmetry": 0.25, "Vzz_axis": "along a", "isotope": "63Cu", "quadrupole_coupling_size_MHz": 23.4, "highest_NQR_line_MHz": 11.8}, "Al1": {"Vzz_1e21_V_per_m2": 2.29, "asymmetry": 0.35, "isotope": "27Al", "quadrupole_coupling_size_MHz": 8.11, "highest_NQR_line_MHz": 2.38}, "Al2": {"Vzz_1e21_V_per_m2": 2.84, "asymmetry": 0.5, "isotope": "27Al", "quadrupole_coupling_size_MHz": 10.1, "highest_NQR_line_MHz": 2.89}, "Al3": {"Vzz_1e21_V_per_m2": 2.37, "asymmetry": 0.27, "isotope": "27Al", "quadrupole_coupling_size_MHz": 8.42, "highest_NQR_line_MHz": 2.49}}}, "structure": {"cell": {"a": 3.192, "b": 4.373, "c": 7.568}, "sites": [["Sc", "1a", 0, 0, 0], ["Sc", "1b", 0, 0.5, 0.4955], ["Cu", "1c", 0.5, 0, 0.3274], ["Al", "1c", 0.5, 0, 0.6516], ["Al", "1d", 0.5, 0.5, 0.1742], ["Al", "1d", 0.5, 0.5, 0.832]], "relaxed_in": "r²SCAN", "starting_structure": "a guess, made by putting other elements into another crystal's structure, and relaxing or resizing it with learned potentials"}, "ground_state": {"method": "r²SCAN", "program": "dft", "energy_above_hull_meV_per_atom": 51, "magnetic_order": "none"}, "notes_on_the_results": {"notes": ["By Löwdin's projections, Cu's d orbitals hold 9.71 electrons, and dxy + dx²−y² − (dxz + dyz)/2 − dz² is −0.06, with z along the axis of Vzz. These counts move charge from anions to cations, so they compare only between sites with like neighbours, and to about 0.03 electron. A positive imbalance makes Vzz more positive, but uneven p orbitals, which aren't counted, often outweigh it.", "At Sc1, Sc2, Al1, Al2 and Al3, a coarser mesh of k-points may change the gradient by up to a quarter, or by 0.04 × 10²¹ V/m² where it is small.", "The remaining notes are on the crystal's structure and ground state.", "The crystal lies 51 meV per atom above another structure of this formula, one from our own calculations in space group R-3m."]}, "run_times": {"this_property": ["r²SCAN single point with electric field gradients (6 atoms, 3,648 k-points): 23 s on 16 vCPUs (Intel Xeon).", "r²SCAN single point with electric field gradients (6 atoms, 1,680 k-points): 31 s on 4 vCPUs (Intel Xeon).", "r²SCAN single point (6 atoms, 840 k-points): 24 s on 4 vCPUs (Intel Xeon).", "Together these used 9.8 vCPU-minutes."]}}